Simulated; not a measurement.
{"formula": "MgBe13", "space_group": "Fm-3c", "property": "plasma frequency and Fermi velocity", "method": {"name": "r²SCAN", "program": "The DFT code and BoltzTraP2 26.3.1", "known_error": "In our tests on 28 metals, its plasma frequencies missed the measured ones by 13% in the median and were mostly too high, most of all in the magnets Fe and FeSn, at 1.7 and 2.6 times the measured."}, "notes": ["BoltzTraP2 interpolated the bands from 511 irreducible k-points. The sums over the Fermi surface are at 300 K, without spin–orbit coupling. The plasma frequency is Drude's, unscreened. All electrons are taken to have one mean free path λ, which isn't calculated. Correlations that make electrons heavier are left out."], "structure": {"cell": {"a": 10.084}, "sites": [["Mg", "8a", 0.25, 0.25, 0.25], ["Be", "8b", 0, 0, 0], ["Be", "96i", 0, 0.1126, 0.1777]], "relaxed_in": "r²SCAN", "starting_structure": "a calculated one from the Materials Project"}, "values": {"plasma_frequency_eV": 3.51, "rms_fermi_velocity_1e5_m_per_s": 6.16, "resistivity_times_mean_free_path_1e-16_ohm_m2": 26.1}, "ground_state": {"method": "r²SCAN", "program": "dft", "energy_above_hull_meV_per_atom": 0, "magnetic_order": "none"}, "notes_on_the_results": {"notes": ["On their own k-mesh, these sums have 0.11 states per eV and atom at the Fermi level."]}, "run_times": {"this_property": ["r²SCAN single point with band energies, 9 runs (28 atoms, 6×6×6 k-mesh): from 6 s (bands at 20 k-points) to 26 s (bands at 320 k-points) on 16 vCPUs (AMD EPYC), summing to 2.0 min.", "BoltzTraP2, band interpolation and Boltzmann transport, 5 runs (28 atoms, 4 bands): from 6 s (20 irreducible k-points) to 9 s (511 irreducible k-points) on 4 vCPUs (Intel Xeon), summing to 36 s.", "Together these used 35 vCPU-minutes."]}}